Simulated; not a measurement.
{"formula": "Sc2HfAlC", "space_group": "P4/mmm", "property": "surface energy and work function", "of": {"face": "(1 0 0)", "terminations": ["ScHfC, with ScAl at 2.23 Å beneath it as cut", "ScAl, with ScHfC at 2.23 Å beneath it as cut"]}, "method": {"name": "r²SCAN on a slab", "program": "dft", "known_error": "In our r²SCAN tests, work functions were 0.2 eV too low on average and up to 0.7 (37 faces of 16 crystals), and five elements' mean surface energies within 21% of measurement; compounds' are untested."}, "notes": ["The surface stress is rough: in our test on one face of a metal, it went from 0.8 to 1.9 N/m with the mesh and the thickness.", "The slab's two sides differ, so its energy and stress are their means, and any pair of numbers is in the order of the terminations.", "The slab is bare and stoichiometric. A learned potential (PET-OMat) chose its cut and starting positions, from which r²SCAN relaxed it, with its middle held. A reconstruction may have been missed, and no other thickness was tried.", "The values leave out spin–orbit coupling."], "structure": {"cell": {"a": 4.466, "c": 4.481}, "sites": [["Sc", "2e", 0, 0.5, 0.5], ["Hf", "1a", 0, 0, 0], ["Al", "1c", 0.5, 0.5, 0], ["C", "1b", 0, 0, 0.5]], "relaxed_in": "r²SCAN", "starting_structure": "a calculated one from the Alexandria database", "slab": {"atoms": 15, "thickness_A": 13.4, "surface_cell": {"a": 4.47, "b": 4.48, "gamma": 90.0}}}, "values": {"mean_surface_energy_J_per_m2": 1.61, "work_function_eV": [3.72, 3.19], "mean_tensile_surface_stress_averaged_over_directions_N_per_m": 1.4, "outer_atoms_move_out_from_slab_middle_A": [{"Sc": 0.08, "Hf": -0.11, "C": 0.01}, {"Sc": -0.02, "Al": -0.29}]}, "ground_state": {"method": "r²SCAN", "program": "dft", "energy_above_hull_meV_per_atom": 31, "magnetic_order": "none"}, "notes_on_the_results": {"notes": ["The cut breaks 10.0 Hf–Al (3.16 Å), 10.0 Sc–Al (3.16 Å), 10.0 Sc–Hf (3.16 Å), 10.0 Sc–Sc (3.16 Å) and 5.0 Sc–C (2.23 Å) bonds per nm², for the two new faces together."]}, "run_times": {"this_property": ["The learned potential PET-OMat, first guess at the structure, which DFT may not use (5 atoms): 8 s on 4 vCPUs (AMD EPYC).", "The learned potential PET-OMat, screening and relaxations of candidate slabs, 3 runs (at most 112 atoms): from 34 s (1 face) to 2.6 min (12 faces) on 16 vCPUs, summing to 3.8 min.", "r²SCAN relaxation in a fixed cell, 5 runs (cell with vacuum): from 23 s (15 atoms, 81 k-points, 5 steps) to 5.8 min (50 atoms, 27 k-points, 6 steps) on 16 vCPUs (Intel Xeon), summing to 9.5 min.", "r²SCAN single point, 6 runs: from 26 s (10 atoms, 1,323 k-points) to 4.5 min (50 atoms, 65 k-points, cell with vacuum) on 16 vCPUs (Intel Xeon), summing to 9.3 min.", "r²SCAN single point, 4 runs: from 33 s (5 atoms, 2,535 k-points) to 87 s (15 atoms, 169 k-points, cell with vacuum) on 4 vCPUs (Intel Xeon), summing to 3.9 min.", "Together these used 6.3 vCPU-hours.", "These runs were for 5 cuts of its faces together."]}}